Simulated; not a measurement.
{"formula": "Na4Cu3FeO8", "space_group": "R-3m", "property": "orbital make-up of the electronic states", "method": {"name": "r²SCAN+U (U = 3 eV on Cu and 2.5 eV on Fe), with Löwdin's projections of the states", "program": "our DFT code", "known_error": "In our tests on eleven compounds of Cr to Ni, VASP's U, which acts on other orbitals than our DFT code's, gave the d states 1 to 9 points more of the valence edge, in one made the lowest empty state another band's, and moved the d states' centre up by up to 0.4 eV and the anion's p down by up to 0.6 in the five where those were compared, while another choice of orbitals often changes a share by 10 to 60% of itself."}, "notes": ["Our DFT code projects the states on free atoms' orbitals, made orthogonal by Löwdin's method, and our own script averages over energy, so counts and shares are approximate.", "A shell's centre is the mean energy of the middle 80% of its filled states, over all its element's atoms, and its marks are the means around their 10% and 90% points. Its count includes its share of the bonds, so a formally empty shell has one too.", "What a shell has below the lowest energy that is counted, as in the 2s bands of N, O and F, is left out, so its count can be short.", "Energies are from the valence-band top, and states are counted down to −12 eV. A shell may have gaps between its marks, so its centre is a mean and needn't be a level. Weight in a distant band can pull a mark far out, and the centre too.", "The U lowers the filled states of the shell that it acts on and raises the empty ones, so these figures depend on its size.", "The shares of the highest filled and the lowest empty state are means over any states that are degenerate with them. Those within 0.3 eV can differ, since a flatter band nearby can outweigh that state.", "The rest of the states lies in shells that aren't named, such as most elements' outer s, or in no orbital, as between the atoms. Most metals' empty p shells aren't projected on, so their neighbours' counts and shares take in part of that weight.", "The remaining notes are on the crystal's structure and ground state.", "In our tests on ten oxides and oxychlorides of divalent Cu, the gap in r²SCAN with a U missed measured ones by 0.4 eV on average, and was from 1.0 too narrow to 0.4 too wide.", "r²SCAN+U can choose the wrong magnetic order, or give one to a crystal that really has none.", "Where Cu is beyond divalent, the gap and the moments can be false: r²SCAN with a U gave both to LaCuO₃, whose films are paramagnetic metals (Wang et al., arXiv:2504.07369, 2025)."], "values": {"filled_shells": {"Cu 3d": {"electrons_per_atom": 9.0, "centre_eV": -4.76, "lower_mark_eV": -6.5, "upper_mark_eV": -2.4}, "Fe 3d": {"electrons_per_atom": 5.7, "centre_eV": -5.53, "lower_mark_eV": -6.8, "upper_mark_eV": -1.8}, "O 2p": {"electrons_per_atom": 5.1, "centre_eV": -2.62, "lower_mark_eV": -5.5, "upper_mark_eV": -0.8}}, "shares_within_0.3_eV_of_the_valence_band_top_percent": {"O 2p": 80, "Fe 3d": 16, "Cu 3d": 2, "the rest": 2}, "shares_within_0.3_eV_of_the_conduction_band_bottom_percent": {"Cu 3d": 47, "O 2p": 43, "Fe 3d": 3, "the rest": 7}, "shares_of_the_highest_filled_state_percent": {"O 2p": 80, "Fe 3d": 15, "Cu 3d": 3, "the rest": 1}, "shares_of_the_lowest_empty_state_percent": {"Cu 3d": 50, "O 2p": 40, "the rest": 10}}, "structure": {"cell": {"a": 5.972, "c": 15.833}, "sites": [["Na", "3a", 0, 0, 0], ["Na", "9e", 0.5, 0, 0], ["Cu", "9d", 0.5, 0, 0.5], ["Fe", "3b", 0, 0, 0.5], ["O", "6c", 0, 0, 0.2328], ["O", "18h", 0.1675, 0.8325, 0.5679]], "relaxed_in": "r²SCAN+U (U = 3 eV on Cu and 2.5 eV on Fe)", "starting_structure": "a calculated one, made by putting other elements into a structure from the Materials Project or the Crystallography Open Database and relaxing it with the learned potential PET-OMat"}, "ground_state": {"method": "r²SCAN+U", "program": "our DFT code", "energy_above_hull_meV_per_atom": 35, "magnetic_order": "antiferromagnetic"}, "run_times": {"this_property": ["Our DFT code, r²SCAN+U single point with density of states (32 atoms, 6×6×6 k-mesh, 11×11×11 k-mesh for the density of states, spin-polarised): 1.9 min on 16 vCPUs (AMD EPYC)."]}}